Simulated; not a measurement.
{"formula": "Mg3(BO3)F3", "space_group": "P6_3/m", "property": "lattice thermal conductivity", "of": {"temperature_K": 300}, "method": {"name": "the phonons' Boltzmann equation with three-phonon, four-phonon and isotope scattering, and wave-like tunnelling between branches, on forces from r²SCAN", "program": "The DFT code, phono3py 4.13 and FourPhonon 1.3, with our own scripts for the force constants", "known_error": "In our test of r²SCAN near 300 K on 44 crystals that are bonded in three dimensions, it lay typically 13% above single crystals' measured values and 50% above polycrystals', and one in ten was off by a factor of 2."}, "notes": ["The conductivity is a mean over directions, for the perfect lattice as it is at 0 K, whether or not that survives to this temperature.", "The force constants were fitted to the forces in 70 randomly displaced supercells, with Born charges found by perturbation theory with r²SCAN.", "The strongest bonds set the cubic forces' share, which says little of a loosely held atom.", "The carriers' medians are weighted by the heat that each mode carries, and that of the free path needn't be the product of the other two. These medians follow whichever modes still carry the heat, so more scattering can raise them.", "The carriers' speed along a direction is only its part that way, and the figures that name no direction are of the mean.", "Branches are counted from the lowest at each wavevector.", "The phonons' mesh has 325 wavevectors, and a listed mode's share of the heat is that of all its equivalent wavevectors together. The modes nearest Γ also stand for the longer waves that the mesh misses, so their shares, and those of the lowest frequencies, depend on the mesh.", "Tunnelling between branches is in the conductivity, and is left out of the shares of the heat and of the medians.", "The crystal is taken as perfectly ordered, and any mixing of its elements on one kind of site, as in a solid solution, would usually lower the conductivity, and greatly if their masses differ widely.", "Wavevectors q are in the reciprocal axes of the conventional cell.", "The remaining notes are on the crystal's structure and ground state.", "The gap in r²SCAN is typically 20 to 30% too narrow, by our tests."], "values": {"conductivity_W_per_m_K": 13, "conductivity_by_axis_W_per_m_K": {"a": 8.6, "b": 8.6, "c": 22}, "isotopically_pure_conductivity_W_per_m_K": 13, "conductivity_in_100_nm_grains_W_per_m_K": 9.5, "conductivity_by_axis_within_one_100_nm_grain_W_per_m_K": {"a": 5.8, "b": 5.8, "c": 17}, "frequency_below_which_heat_is_carried_in_100_nm_grains_cm-1": {"50%": 152, "90%": 326}, "percent_of_heat_by_the_lowest_three_branches_in_100_nm_grains": 45, "lattice_thermal_diffusivity_mm2_per_s": 4.7, "isochoric_heat_capacity_MJ_per_m3_K": 2.8, "heat_carriers": {"median_free_path_nm": 24, "median_speed_km_per_s": 3.9, "median_lifetime_ps": 6.0, "percent_of_heat_capacity_that_carries_half_the_heat": 2.3}, "heat_carriers_along_the_best_direction": {"median_speed_km_per_s": 3.0, "median_lifetime_ps": 5.5, "percent_of_heat_capacity_that_carries_half_the_heat": 3.0}, "heat_carriers_along_the_worst_direction": {"median_speed_km_per_s": 3.1, "median_lifetime_ps": 9.2, "percent_of_heat_capacity_that_carries_half_the_heat": 0.5}, "frequency_below_which_heat_is_carried_cm-1": {"50%": 127, "90%": 301}, "percent_of_heat_by_frequency_cm-1": {"0 to 50": 9, "50 to 100": 31, "100 to 150": 20, "150 to 200": 11, "200 to 250": 8, "250 to 300": 10, "300 to 350": 6, "over 350": 4}, "percent_of_heat_by_branch": {"1": 20, "2": 20, "3": 17, "4": 5, "5": 4, "6": 5, "7 to 60": 30}, "modes_that_carry_the_most_heat": [{"branch": 3, "at": "q = (1/5, 0, 1/13)", "equivalent_wavevectors": 12, "frequency_cm-1": 93, "speed_km_per_s": 7.2, "lifetime_ps": 11, "percent_of_heat": 5.3}, {"branch": 3, "at": "q = (1/5, 0, 0)", "equivalent_wavevectors": 6, "frequency_cm-1": 77, "speed_km_per_s": 8.4, "lifetime_ps": 13, "percent_of_heat": 4.8}, {"branch": 1, "at": "q = (1/5, 0, 0)", "equivalent_wavevectors": 6, "frequency_cm-1": 35, "speed_km_per_s": 3.9, "lifetime_ps": 53, "percent_of_heat": 4.3}, {"branch": 2, "at": "q = (1/5, 0, 1/13)", "equivalent_wavevectors": 12, "frequency_cm-1": 61, "speed_km_per_s": 4.9, "lifetime_ps": 18, "percent_of_heat": 3.9}, {"branch": 1, "at": "q = (1/5, 0, 1/13)", "equivalent_wavevectors": 12, "frequency_cm-1": 54, "speed_km_per_s": 4.2, "lifetime_ps": 17, "percent_of_heat": 2.7}, {"branch": 3, "at": "q = (0, 0, 1/13)", "equivalent_wavevectors": 2, "frequency_cm-1": 67, "speed_km_per_s": 7.9, "lifetime_ps": 22, "percent_of_heat": 2.5}, {"branch": 2, "at": "q = (1/5, 0, 0)", "equivalent_wavevectors": 6, "frequency_cm-1": 43, "speed_km_per_s": 4.2, "lifetime_ps": 21, "percent_of_heat": 2.0}, {"branch": 4, "at": "q = (1/5, 0, 2/13)", "equivalent_wavevectors": 12, "frequency_cm-1": 141, "speed_km_per_s": 6.6, "lifetime_ps": 5.5, "percent_of_heat": 1.7}], "heat_capacity_weighted_anharmonic_linewidth_percent_of_frequency": 0.97, "cubic_forces_at_classical_thermal_displacements_percent_of_harmonic": 15, "four_phonon_percent_of_heat_carrying_phonons_scattering": 6, "tunnelling_percent_of_conductivity": 4}, "structure": {"cell": {"a": 8.806, "c": 3.088}, "sites": [["Mg", "6h", 0.367, 0.0299, 0.25], ["B", "2c", "1/3", "2/3", 0.25], ["O", "6h", 0.1545, 0.6042, 0.25], ["F", "6h", 0.3, 0.2101, 0.25]], "relaxed_in": "r²SCAN", "starting_structure": "a calculated one from the Materials Project"}, "ground_state": {"method": "r²SCAN", "program": "dft", "energy_above_hull_meV_per_atom": 0, "magnetic_order": "none"}, "notes_on_the_results": {"notes": ["The conductivity would be 6% higher without four-phonon scattering, and 1% lower in the relaxation-time approximation.", "Our own correction for the longest sound waves, which phono3py's mesh samples poorly, gives 12% of the conductivity.", "The grains' walls are taken to scatter every phonon. The conductivity in grains includes 0.55 W/(m K) of tunnelling, which was calculated again with the walls' scattering added to the modes' widths. The values by axis within one grain include tunnelling.", "Tunnelling isn't calculated again for the mean values without four-phonon scattering and with one isotope of each element, but is held at 0.54 W/(m K).", "By the fitted force constants, the lowest optical mode at Γ is 133 cm⁻¹, moving the atoms mostly perpendicular to c, with 53% of its kinetic energy on Mg, 24% on O and 23% on F; and the lowest mode of the waves that double the cell, at M, is 70 cm⁻¹, moving the atoms mostly perpendicular to c, with 41% of its kinetic energy on Mg, 30% on F and 25% on O. A mode can be low because its atoms are heavy, so these shares needn't show which atom is held most loosely.", "A separate calculation of its harmonic spectrum, by frozen waves, found no imaginary mode at its own wavevectors."]}, "run_times": {"this_property": ["Drawing of randomly displaced supercells: 2 s on 4 vCPUs (AMD EPYC).", "r²SCAN single point, 74 runs: from 6 s (60 atoms, 2×2×2 k-mesh) to 20 s (100 atoms, 2×2×2 k-mesh) on 16 vCPUs (AMD EPYC), summing to 13 min.", "r²SCAN DFPT permittivity and Born charges with their ground state (20 atoms, 72 k-points, further k-points of its own for the field's response): 13 s on 16 vCPUs (AMD EPYC).", "phono3py and FourPhonon, phonon Boltzmann transport with three-phonon scattering and randomly sampled four-phonon processes, after a fit of force constants to given forces (20 atoms, 325 three-phonon q-points): 4.8 min on 16 vCPUs (AMD EPYC).", "Together these used 4.9 vCPU-hours."]}}